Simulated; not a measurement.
{"material": "PbPt2O4", "space_group": "P-1 (2)", "method": "Plane-wave PAW DFT in our DFT code, on a perfect, fully ordered crystal, which may really be disordered, or stable only at another pressure or temperature. The main method, r²SCAN, relaxed it at 0 K within its space group, and searched its primitive cell for a lower electronic or magnetic state. Its Fermi surface is in r²SCAN, PBEsol, LAK (the meta-GGA of Lebeda, Aschebrock and Kümmel), HSE06 and r²SCAN with spin–orbit coupling, all from that structure and any moments, with no further search. Spin–orbit coupling is left out unless it's named. The interpolated bands were cut into sheets at a row of energies, for a thermal mean at 295 K, and Chambers's formula was summed over the electrons' semiclassical orbits on them, without magnetic breakdown. Except in any section on phonons, the scattering isn't calculated. Every state is assumed to have either the same mean free path λ or the same relaxation time, whose size then cancels from the weak-field Hall coefficient. In r²SCAN with spin–orbit coupling the sheets are the program's coarser ones, since the run with the usual ones failed. The Hall tensors for assumed scattering in r²SCAN with spin–orbit coupling, at 295 K, and any bands' parts of them, come instead from further runs, in which our own code summed the weak-field limit of Chambers's formula over the sheets' triangles, with no orbits. Those sheets were cut at the usual accuracy.", "definitions": "The Hall tensor R is that of E = (R B) × J, and is negative for electrons. Its mean is a third of its trace. The Hall density is 1/|eR|, from that mean, and counts the carriers only for a single round pocket. ρλ is the resistivity times an equal path, and its mean is that of the mean conductivity. The Hall mobility is the size of the mean R over the mean resistivity, so in an anisotropic metal it mixes directions. It's left out where the anisotropy is extreme, or puts it above the mobility for every choice of axes. The ballistic conductance is per area of the named plane. x lies along a, y in the plane of a and b, and z at right angles to both.", "tests": "Our tests, as shares of a Hall tensor's largest component (or of 0.5e-10 m³/C, if that is more), for assumed scattering: in the main method, finer meshes and sheets moved about 4,000 metals' tensors at 0 K by a median 0.3%, about one in 100 by over 10%, and the worst by 56%. Our own sum over the triangles stands in for the orbits where the usual sheets failed, where ρλ differs over tenfold between directions, or where the tensors at 0 and 295 K lie very far apart. In PBEsol, VASP with BoltzTraP2 repeated 131 cells of up to 8 atoms within a median 2.5% for equal paths and 5% for equal times, though a tenth were over about 20% off, and the worst 73%. The finer settings moved the mean transverse magnetoresistance at 100 T nm by a median 0.3% of itself and up to 20%, where it's over 0.001%. HSE06's k-mesh is twice as coarse as the others', and neither it nor the phonons' meshes were tested.", "lab_check": "Our Hall coefficients missed their lab check, which was fixed beforehand for equal paths. In 15 nonmagnetic compounds at room temperature, two of them silicides and none an aluminide, the main method's differed from the measured ones by a median 59%, with one sign wrong, and 5 of 14 elements' signs were wrong too. For equal times the compounds' differed by 57%, with no sign wrong. With the phonons' own scattering they differed by 39%, with no sign wrong, in the 14 that gave a value. Most of the measurements are of films or were read off figures, and three doubtful ones were left out. Other studies of three of our worst misses, which we looked for only afterwards, differ from those used by up to tenfold and lie nearer to ours, so these figures may overstate our errors up to twofold.", "doubts": ["Some of these results are doubtful; see the notes after them."], "with_the_phonons'_scattering": "Its phonons weren't calculated, so its stability is unchecked too.", "Hall_coefficient_at_295_K_for_assumed_scattering_1e-10_m3_C": {"r²SCAN": {"equal_mean_free_paths": {"xx": 6.72, "xy": -0.521, "xz": 7.29, "yx": -0.487, "yy": 1.31, "yz": -0.295, "zx": 4.0, "zy": 0.369, "zz": -0.888, "mean": 2.38}, "equal_relaxation_times": {"xx": 3.92, "xy": -2.27, "xz": 5.66, "yx": -0.332, "yy": 2.58, "yz": -0.662, "zx": 0.973, "zy": -0.215, "zz": -3.98, "mean": 0.839}}, "PBEsol": {"equal_mean_free_paths": {"xx": 4.64, "xy": -1.19, "xz": 6.9, "yx": -0.443, "yy": 2.4, "yz": -0.45, "zx": 3.85, "zy": 0.215, "zz": -0.132, "mean": 2.3}, "equal_relaxation_times": {"xx": 1.79, "xy": -2.21, "xz": 5.1, "yx": -0.24, "yy": 2.53, "yz": -0.942, "zx": 0.961, "zy": -0.509, "zz": -3.78, "mean": 0.181}}, "LAK": {"equal_mean_free_paths": {"xx": 7.75, "xy": -0.839, "xz": 6.87, "yx": -0.512, "yy": 1.07, "yz": -0.276, "zx": 3.83, "zy": 0.22, "zz": -0.978, "mean": 2.61}, "equal_relaxation_times": {"xx": 5.25, "xy": -2.37, "xz": 5.57, "yx": -0.339, "yy": 2.72, "yz": -0.766, "zx": 0.929, "zy": -0.214, "zz": -4.12, "mean": 1.28}}, "HSE06": {"equal_mean_free_paths": {"xx": 7.3, "xy": 0.143, "xz": 5.83, "yx": -0.8, "yy": -0.839, "yz": 0.096, "zx": 2.96, "zy": 0.354, "zz": -3.41, "mean": 1.02}, "equal_relaxation_times": {"xx": 9.86, "xy": -0.751, "xz": 4.75, "yx": -0.477, "yy": 2.8, "yz": -0.021, "zx": 0.673, "zy": -0.468, "zz": -3.09, "mean": 3.19}}, "r²SCAN with spin–orbit coupling": {"equal_mean_free_paths": {"xx": 0.3, "xy": -2.29, "xz": 4.09, "yx": -0.871, "yy": -2.63, "yz": -1.5, "zx": 2.52, "zy": -1.89, "zz": -3.02, "mean": -1.78}, "equal_relaxation_times": {"xx": 0.294, "xy": -2.81, "xz": 2.53, "yx": -0.466, "yy": -1.62, "yz": -2.07, "zx": 0.584, "zy": -2.69, "zz": -3.12, "mean": -1.48}}}, "its_mean_for_equal_paths": {"sign": "The methods disagree on its sign.", "range_across_methods_1e-10_m3_C": 4.39, "as_percent_of_their_mean_size": 220.0}, "from_that_mean": {"r²SCAN": {"sign": "as of holes", "Hall_density_1e22_per_cm3": 2.62, "Hall_density_per_atom": 0.35, "Hall_mobility_for_each_nm_of_path_cm2_V_s": 0.836}, "PBEsol": {"sign": "as of holes", "Hall_density_1e22_per_cm3": 2.71, "Hall_density_per_atom": 0.362, "Hall_mobility_for_each_nm_of_path_cm2_V_s": 0.836}, "LAK": {"sign": "as of holes", "Hall_density_1e22_per_cm3": 2.39, "Hall_density_per_atom": 0.319, "Hall_mobility_for_each_nm_of_path_cm2_V_s": 0.912}, "HSE06": {"sign": "as of holes", "Hall_density_1e22_per_cm3": 6.13, "Hall_density_per_atom": 0.818, "Hall_mobility_for_each_nm_of_path_cm2_V_s": 0.328}, "r²SCAN with spin–orbit coupling": {"sign": "as of electrons", "Hall_density_1e22_per_cm3": 3.5, "Hall_density_per_atom": 0.467, "Hall_mobility_for_each_nm_of_path_cm2_V_s": 0.503}}, "by_band_in_r²SCAN_for_equal_paths": {"about": "The bands near the Fermi level, upwards in energy, but for those with next to no part. Two that a screw axis sticks together on a face of the zone count as one.", "bands": [{"percent_of_the_conductivity": 0.0, "part_of_the_mean_Hall_coefficient_1e-10_m3_C": 0.011}, {"percent_of_the_conductivity": 44.6, "part_of_the_mean_Hall_coefficient_1e-10_m3_C": 9.17}, {"percent_of_the_conductivity": 55.3, "part_of_the_mean_Hall_coefficient_1e-10_m3_C": -6.8}]}, "magnetoresistance": {"about": "The rise of the resistivity in a field, in % and to no finer than 0.001, for equal paths. It depends only on the field times the path. A mean is over fields and currents along x, y and z. These values have no lab check.", "transverse_mean": {"r²SCAN": {"100 T nm": 1.9, "1000 T nm": 44.0}, "PBEsol": {"100 T nm": 1.9, "1000 T nm": 46.0}, "LAK": {"100 T nm": 1.8, "1000 T nm": 43.0}, "HSE06": {"100 T nm": 1.8, "1000 T nm": 41.0}, "r²SCAN with spin–orbit coupling": {"100 T nm": 1.3, "1000 T nm": 40.0}}, "longitudinal_mean": {"r²SCAN": {"100 T nm": 0.84, "1000 T nm": 20.0}, "PBEsol": {"100 T nm": 0.89, "1000 T nm": 21.0}, "LAK": {"100 T nm": 0.79, "1000 T nm": 19.0}, "HSE06": {"100 T nm": 0.83, "1000 T nm": 19.0}, "r²SCAN with spin–orbit coupling": {"100 T nm": 0.53, "1000 T nm": 16.0}}, "in_r²SCAN_at_100_T_nm": {"field along x": {"current along x": 0.38, "current along y": 1.2, "current along z": 0.86}, "field along y": {"current along x": 2.3, "current along y": 1.3, "current along z": 1.9}, "field along z": {"current along x": 2.6, "current along y": 2.3, "current along z": 0.88}}}, "Fermi_surface": {"r²SCAN": {"rho_lambda_1e-16_ohm_m2": {"xx": 18.2, "xy": 3.48, "xz": -1.48, "yx": 3.48, "yy": 47.9, "yz": -1.37, "zx": -1.48, "zy": -1.37, "zz": 35.6, "mean": 28.5}, "mean_speed_1e5_m_s": 4.25, "ballistic_conductance_1e15_S_m2": {"(001)": 0.208, "(100)": 0.324, "(010)": 0.184, "(110)": 0.26, "(101)": 0.29, "(011)": 0.21, "(111)": 0.254}}, "PBEsol": {"rho_lambda_1e-16_ohm_m2": {"xx": 17.8, "xy": 3.64, "xz": -1.3, "yx": 3.64, "yy": 48.1, "yz": -2.16, "zx": -1.3, "zy": -2.16, "zz": 32.9, "mean": 27.5}, "mean_speed_1e5_m_s": 3.92, "ballistic_conductance_1e15_S_m2": {"(001)": 0.224, "(100)": 0.334, "(010)": 0.194, "(110)": 0.268, "(101)": 0.302, "(011)": 0.224, "(111)": 0.265}}, "LAK": {"rho_lambda_1e-16_ohm_m2": {"xx": 18.1, "xy": 2.69, "xz": -1.57, "yx": 2.69, "yy": 48.7, "yz": -2.2, "zx": -1.57, "zy": -2.2, "zz": 35.6, "mean": 28.6}, "mean_speed_1e5_m_s": 4.31, "ballistic_conductance_1e15_S_m2": {"(001)": 0.207, "(100)": 0.326, "(010)": 0.184, "(110)": 0.264, "(101)": 0.292, "(011)": 0.211, "(111)": 0.257}}, "HSE06": {"rho_lambda_1e-16_ohm_m2": {"xx": 19.3, "xy": 3.61, "xz": -1.27, "yx": 3.61, "yy": 49.0, "yz": 4.12, "zx": -1.27, "zy": 4.12, "zz": 43.9, "mean": 31.1}, "mean_speed_1e5_m_s": 5.23, "ballistic_conductance_1e15_S_m2": {"(001)": 0.177, "(100)": 0.297, "(010)": 0.157, "(110)": 0.232, "(101)": 0.258, "(011)": 0.171, "(111)": 0.22}}, "r²SCAN with spin–orbit coupling": {"rho_lambda_1e-16_ohm_m2": {"xx": 24.1, "xy": 4.53, "xz": -5.16, "yx": 4.53, "yy": 58.9, "yz": -2.93, "zx": -5.16, "zy": -2.93, "zz": 42.3, "mean": 35.4}, "mean_speed_1e5_m_s": 3.41, "ballistic_conductance_1e15_S_m2": {"(001)": 0.178, "(100)": 0.265, "(010)": 0.153, "(110)": 0.219, "(101)": 0.249, "(011)": 0.179, "(111)": 0.219}}}, "at_0_K": {"Hall_coefficient_1e-10_m3_C": {"r²SCAN": {"equal_mean_free_paths": {"xx": 6.75, "xy": 0.026, "xz": 8.05, "yx": -0.391, "yy": 1.0, "yz": -0.15, "zx": 4.52, "zy": 0.684, "zz": -1.66, "mean": 2.03}, "equal_relaxation_times": {"xx": 3.81, "xy": -2.0, "xz": 6.48, "yx": -0.282, "yy": 2.97, "yz": -0.747, "zx": 1.16, "zy": -0.254, "zz": -4.71, "mean": 0.689}}}, "largest_change_of_a_component_with_finer_meshes_and_sheets_in_r²SCAN": {"equal_mean_free_paths": {"1e-10_m3_C": 0.081, "percent_of_the_largest_component": 1.0}, "equal_relaxation_times": {"1e-10_m3_C": 0.1, "percent_of_the_largest_component": 1.6}}}, "copper_calculated_likewise": {"Hall_coefficient_at_295_K_1e-10_m3_C": {"with_the_phonons'_scattering": {"r²SCAN": -0.399, "PBEsol": -0.389, "RPBE": -0.477}, "equal_mean_free_paths": {"r²SCAN": -0.357, "PBEsol": -0.358, "LAK": -0.35, "HSE06": -0.375}, "equal_relaxation_times": {"r²SCAN": -0.452, "PBEsol": -0.453, "LAK": -0.444, "HSE06": -0.472}}, "transverse_magnetoresistance_at_100_T_nm_percent": {"r²SCAN": 0.027, "PBEsol": 0.027, "LAK": 0.027, "HSE06": 0.028}}, "structure_in_r²SCAN": {"conventional_cell": {"lengths_A": [5.5996, 6.1435, 6.6875], "angles_deg": [115.55, 96.94, 109.06]}, "primitive_vectors_A": [[5.5996, 0.0, 0.0], [-2.0063, 5.8067, 0.0], [-0.8076, -3.3309, 5.7424]], "fractional_sites": [["Pb", 0.3581, 0.7488, 0.6411], ["Pb", 0.6419, 0.2512, 0.3589], ["Pt", 0.0, 0.0, 0.0], ["Pt", 0.0, 0.0, 0.5], ["Pt", 0.0, 0.5, 0.0], ["Pt", 0.5, 0.5, 0.0], ["O", 0.0184, 0.3599, 0.2231], ["O", 0.9816, 0.6401, 0.7769], ["O", 0.1322, 0.8946, 0.2239], ["O", 0.8678, 0.1054, 0.7761], ["O", 0.3344, 0.3347, 0.6579], ["O", 0.6656, 0.6653, 0.3421], ["O", 0.373, 0.1563, 0.9963], ["O", 0.627, 0.8437, 0.0037]]}, "notes_on_the_results": {"doubts": ["In HSE06 the program warned of a possible lower state, with a gap or unpaired spins, though true metals can get that warning too. None was searched for.", "In r²SCAN its bands' parts of the mean Hall coefficient for equal paths nearly cancel, so unequal scattering could change even its sign.", "In r²SCAN its ρλ differs 2.7-fold between directions, so a polycrystal's Hall coefficient can lie far from this mean."]}, "run_times": ["relaxation of the crystal in our DFT code, with no result as it ran out of memory: 1,492 s on 32 vCPUs (Intel Xeon).", "relaxation of the crystal in our DFT code, with no result as it ran out of memory: 1,889 s on 60 vCPUs (Intel Xeon).", "r²SCAN relaxation of the crystal, with a search for lower electronic states, in our DFT code (14 atoms): 441 s on 32 vCPUs (Intel Xeon).", "r²SCAN Fermi sheets at 295 K, with their orbits in a magnetic field, in our DFT code (14 atoms): 363 s on 16 vCPUs (AMD EPYC).", "r²SCAN Fermi sheets at 0 K, with their orbits in a magnetic field, in our DFT code, 2 runs (14 atoms): 231 to 867 s each on 16 vCPUs (Intel Xeon).", "PBEsol Fermi sheets at 295 K, with their orbits in a magnetic field, in our DFT code (14 atoms): 230 s on 16 vCPUs (Intel Xeon).", "LAK Fermi sheets at 295 K, with their orbits in a magnetic field, in our DFT code (14 atoms): 303 s on 16 vCPUs (AMD EPYC).", "HSE06 Fermi sheets at 295 K, with their orbits in a magnetic field, in our DFT code (14 atoms): 1,557 s on 16 vCPUs (AMD EPYC 9755).", "r²SCAN with spin–orbit coupling Fermi sheets at 295 K, with their orbits in a magnetic field, in our DFT code, in which at least one calculation stopped for want of memory, 2 runs: 275 to 667 s each on 16 vCPUs (AMD EPYC, Intel Xeon).", "r²SCAN with spin–orbit coupling Fermi sheets at 295 K, with their orbits in a magnetic field, in our DFT code (14 atoms): 217 s on 32 vCPUs (Intel Xeon).", "r²SCAN with spin–orbit coupling Fermi sheets at 295 K, for the sum over their triangles, in our DFT code, in which at least one calculation stopped for want of memory, 2 runs: 346 to 434 s each on 16 vCPUs (AMD EPYC, Intel Xeon).", "r²SCAN with spin–orbit coupling Fermi sheets at 295 K, for the sum over their triangles, in our DFT code, 2 runs (14 atoms): 371 to 971 s each on 32 vCPUs (AMD EPYC, Intel Xeon).", "r²SCAN with spin–orbit coupling Fermi sheets at 295 K, for the sum over their triangles, in our DFT code, in which at least one calculation stopped for want of memory (14 atoms): 338 s on 32 vCPUs (AMD EPYC)."]}